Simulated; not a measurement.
{"formula": "Ba2Rh3AgSn4", "space_group": "P-4m2", "property": "Mössbauer parameters", "of": {"nucleus": "119Sn"}, "method": {"name": "r²SCAN", "program": "dft", "known_error": "In our tests its isomer shifts missed 27 measured ones by 0.12 mm/s on average, and its splittings were typically a quarter off, and too large for tin(II)."}, "notes": ["The parameters are for atoms at rest. Velocities are for the γ ray of 23.87 keV. The splitting has the sign of eQVzz, for the excited level's tabulated quadrupole moment Q of −132 mb (Stone, IAEA, INDC(NDS)-0833, 2021). A site's number counts its element's sites in the structure's order.", "The isomer shift is against CaSnO₃ or SnO₂, from the density at the nucleus by a straight line that is fitted to the measured shifts of 27 sites. How well it ranks similar crystals hasn't been tested.", "Spin–orbit coupling is left out, which can move the gradients at and beside Sn. In our tests it moved some heavy elements' by next to nothing, and Bi's in Bi₂Se₃ by over half."], "values": {"sites": {"Sn1": {"isomer_shift_mm_per_s": 1.86, "quadrupole_splitting_mm_per_s": 0.46, "Vzz_1e21_V_per_m2": -5.54, "asymmetry": 0, "Vzz_axis": "along c"}, "Sn2": {"isomer_shift_mm_per_s": 1.87, "quadrupole_splitting_mm_per_s": 0.62, "Vzz_1e21_V_per_m2": -7.45, "asymmetry": 0, "Vzz_axis": "along c"}, "Sn3": {"isomer_shift_mm_per_s": 1.89, "quadrupole_splitting_mm_per_s": 0.37, "Vzz_1e21_V_per_m2": -4.12, "asymmetry": 0.75, "Vzz_axis": "along c (towards a neighbouring Rh)"}}, "mean_isomer_shift_mm_per_s": 1.88}, "structure": {"cell": {"a": 4.76, "c": 10.643}, "sites": [["Ba", "2g", 0, 0.5, 0.246], ["Rh", "1a", 0, 0, 0], ["Rh", "2g", 0, 0.5, 0.6211], ["Ag", "1b", 0.5, 0.5, 0], ["Sn", "1c", 0.5, 0.5, 0.5], ["Sn", "1d", 0, 0, 0.5], ["Sn", "2g", 0, 0.5, 0.8722]], "relaxed_in": "r²SCAN", "starting_structure": "a calculated one from the Alexandria database"}, "ground_state": {"method": "r²SCAN", "program": "dft", "energy_above_hull_meV_per_atom": 58, "magnetic_order": "none"}, "notes_on_the_results": {"notes": ["By Löwdin's projections, Sn1's valence shell holds 1.37 s and 2.57 p electrons, of which the p orbital along the axis of Vzz holds 0.92 electrons, and the two across it 0.83 each on average; Sn2's valence shell holds 1.37 s and 2.56 p electrons, of which the p orbital along the axis of Vzz holds 0.93 electrons, and the two across it 0.82 each on average; Sn3's valence shell holds 1.41 s and 2.81 p electrons, of which the p orbital along the axis of Vzz holds 0.94 electrons, and the two across it 0.93 each on average. These counts move charge from anions to cations, so they compare only between sites with like neighbours, and to about 0.03 electron. In our tests an imbalance of under 0.2 electron followed the gradient poorly. In a few test crystals an s electron was worth about +3.6 mm/s of shift, and a p electron −0.4."]}, "run_times": {"this_property": ["r²SCAN single point with electric field gradients (10 atoms, 1,620 k-points): 31 s on 16 vCPUs (AMD EPYC).", "r²SCAN single point with electric field gradients (10 atoms, 768 k-points): 59 s on 4 vCPUs (AMD EPYC).", "r²SCAN single point (10 atoms, 384 k-points): 47 s on 4 vCPUs (AMD EPYC).", "Together these used 15 vCPU-minutes."]}}